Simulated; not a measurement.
{"formula": "Na2TlFeF6", "space_group": "R3", "property": "Bader charges", "method": {"name": "r²SCAN+U (U = 2.5 eV on Fe), with Bader's analysis of the density", "program": "our DFT code", "known_error": "In our tests on over 100 crystals, our DFT code's and VASP's mean charges of an element differed by 0.01 e in the median, and by about 0.3 e at most, in perchlorates, where our DFT code's match a calculation with all the electrons."}, "notes": ["A Bader charge is not an oxidation state: in a salt it's usually smaller, and in an alloy it also counts how the atoms share the space.", "Our own script averages the atoms' charges, and gives any maximum of the density on a bond between two like atoms of a non-metal or metalloid to those atoms.", "The values leave out spin–orbit coupling.", "The remaining notes are on the crystal's structure and ground state.", "In our tests on five chlorides and bromides, the gap in r²SCAN with a U was up to 1.5 eV too narrow. We have tested no fluoride, whose gap may be several eV too narrow.", "r²SCAN+U can choose the wrong magnetic order, or give one to a crystal that really has none."], "caution": "The crystal's structure or ground state is in some doubt; see the notes after the results.", "structure": {"cell": {"a": 5.758, "c": 15.728}, "sites": [["Na", "3a", 0, 0, 0], ["Na", "3a", 0, 0, 0.4776], ["Tl", "3a", 0, 0, 0.2115], ["Fe", "3a", 0, 0, 0.6776], ["F", "9b", 0.0438, 0.5994, 0.2638], ["F", "9b", 0.0521, 0.3684, 0.4063]], "relaxed_in": "r²SCAN+U (U = 2.5 eV on Fe)", "starting_structure": "a calculated one from the Alexandria database"}, "values": {"mean_charges_e": {"Na": 0.91, "Tl": 0.88, "Fe": 2.12, "F": -0.8}, "mean_basin_volumes_Å3": {"Na": 8.3, "Tl": 29.2, "Fe": 7.4, "F": 16.1}}, "ground_state": {"method": "r²SCAN+U", "program": "our DFT code", "energy_above_hull_meV_per_atom": 55, "magnetic_order": "antiferromagnetic", "kind_of_order_is_decided_in_this_method": false}, "notes_on_the_results": {"notes": ["The remaining notes are on the crystal's structure and ground state.", "The magnetic order is undecided, since the lowest states are too close to rank with confidence.", "The gap depends on the order: in r²SCAN+U and on the same k-points, another state, with a net moment of 5.0 μB per formula unit, has a gap that is 0.14 eV narrower."]}, "run_times": {"this_property": ["Our DFT code, r²SCAN+U single point with Bader charges (20 atoms, 200 k-points, spin-polarised): 2.1 min on 16 vCPUs (Intel Xeon)."]}}